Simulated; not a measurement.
{"formula": "Y8ZnSe4S3", "space_group": "R-3m", "property": "orbital make-up of the electronic states", "method": {"name": "r²SCAN, with Löwdin's projections of the states", "program": "our DFT code", "known_error": "In our tests on 61 crystals, our DFT code and VASP agreed within 0.05 eV on a centre and 1 point on a share nine times in ten, but another choice of orbitals often changes a share by 10 to 60% of itself, and typically moves a centre by 0.1 eV, or by 0.3 for an early metal's d and 0.7 for a metal's p."}, "notes": ["Our DFT code projects the states on free atoms' orbitals, made orthogonal by Löwdin's method, and our own script averages over energy, so counts and shares are approximate.", "A shell's centre is the mean energy of the middle 80% of its filled states, over all its element's atoms, and its marks are the means around their 10% and 90% points. Its count includes its share of the bonds, so a formally empty shell has one too.", "In our tests against measurement (in arXiv:1505.05245 and arXiv:2007.11150), r²SCAN put the d states of Zn and Cd 1.6 to 3.2 eV too high.", "Energies are from the Fermi level, and states are counted down to −17 eV. A shell may have gaps between its marks, so its centre is a mean and needn't be a level. Weight in a distant band can pull a mark far out, and the centre too.", "Densities of states are of both spins, and are converged to about 5%, except beside narrow peaks and in dips. Those at the Fermi level are averaged over about 0.1 eV, so beside a steep edge they take in its tail.", "The rest of the states lies in shells that aren't named, such as most elements' outer s, or in no orbital, as between the atoms. Most metals' empty p shells aren't projected on, so their neighbours' counts and shares take in part of that weight.", "The d shell of Y is wide enough to take in part of the neighbours' states, so its weight in the filled states and at the Fermi level can be too high.", "These states are calculated without spin–orbit coupling, which would split Se 4p."], "structure": {"cell": {"a": 8.013, "c": 19.91}, "sites": [["Y", "6c", 0, 0, 0.2567], ["Y", "18h", 0.1677, 0.8323, 0.5887], ["Zn", "3a", 0, 0, 0], ["Se", "3b", 0, 0, 0.5], ["Se", "9d", 0.5, 0, 0.5], ["S", "9e", 0.5, 0, 0]], "relaxed_in": "r²SCAN", "starting_structure": "a calculated one from the Alexandria database"}, "values": {"filled_shells": {"Y 4d": {"electrons_per_atom": 2.2, "centre_eV": null, "lower_mark_eV": null, "upper_mark_eV": -0.3}, "Zn 3d": {"electrons_per_atom": 9.9, "centre_eV": -7.26, "lower_mark_eV": -7.3, "upper_mark_eV": -7.2}, "Se 4p": {"electrons_per_atom": 4.6, "centre_eV": -4.85, "lower_mark_eV": -6.1, "upper_mark_eV": -4.0}, "S 3p": {"electrons_per_atom": 4.6, "centre_eV": -5.41, "lower_mark_eV": -6.3, "upper_mark_eV": -4.4}}, "states_at_the_fermi_level_per_eV_per_atom": 0.49, "mean_states_per_eV_per_atom_in_ranges_from_the_fermi_level": {"−1.5 to 0 eV": 0.41, "−0.3 to 0 eV": 0.46, "0 to 0.3 eV": 0.33, "0 to 1.5 eV": 0.5}, "shares_at_the_fermi_level_percent": {"Y 4d": 79, "Se 4p": 6, "S 3p": 2, "the rest": 12}, "states_at_the_fermi_level_per_eV_per_atom_of_its_element": {"Y 4d": 0.76, "Zn 3d": 0.016, "Se 4p": 0.12, "S 3p": 0.061}}, "ground_state": {"method": "r²SCAN", "program": "our DFT code", "energy_above_hull_meV_per_atom": 9, "magnetic_order": "none"}, "notes_on_the_results": {"notes": ["Part of Y 4d lies far down, among the s bands, which pull its lower mark down to −9.9 eV, and can pull its centre too, which comes out at −3.28 eV, so neither is given as a value.", "Within 1.5 eV of the Fermi level the density of states, per eV and atom and averaged over about 0.1 eV, is highest (0.74) at +1.40 eV. Within 1.5 eV of the Fermi level it is lowest (0.096) at the lower end of that range."]}, "run_times": {"this_property": ["Our DFT code, r²SCAN single point with density of states (16 atoms, 6×6×6 k-mesh, 10×10×10 k-mesh for the density of states): 40 s on 16 vCPUs (AMD EPYC)."]}}